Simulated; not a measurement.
{"formula": "Cs2Cu3ZrF12", "space_group": "R-3m", "property": "refractive index and optical absorption", "method": {"name": "r²SCAN by independent particles, moved to HSE06's gap, without excitons, local fields, phonons or spin–orbit coupling", "program": "dft", "known_error": "We have no test on magnets, and in our tests on 54 other crystals with direct gaps over 1.2 eV, it missed the refractive index measured below the gap by 3% on average."}, "notes": ["The onsets share the error of HSE06's gap. In our tests on 44 magnetic insulators of 3d metals, HSE06 missed the measured gap, mostly an edge of absorption, by 0.7 eV on average, and was usually too wide.", "Coordinates of k are in the reciprocal axes of the conventional cell.", "The remaining notes are on the crystal's structure and ground state.", "r²SCAN can choose the wrong magnetic order, or give one to a crystal that really has none."], "caution": "Some of these results are doubtful; see the notes after them.", "values": {"refractive_index_at_long_wavelengths": 1.48, "electronic_permittivity": 2.18, "refractive_index_at_589_nm": 1.49, "refractive_index_at_589_nm_by_polarisation": {"across c": 1.51, "along c": 1.44}, "birefringence_at_long_wavelengths": 0.072, "birefringence_at_589_nm": 0.079, "abbe_number": 63, "onset_of_direct_absorption_at_1_per_μm_eV": 5.0, "onset_above_band_gap_eV": 0.29, "onset_of_direct_absorption_at_10_per_μm_eV": 5.76, "direct_absorption_at_589_nm_per_μm": 0, "efficiency_of_an_ideal_solar_cell_0.5_μm_thick_by_direct_absorption_percent": 0.0}, "structure": {"cell": {"a": 7.138, "c": 20.57}, "sites": [["Cs", "6c", 0, 0, 0.396], ["Cu", "9d", 0.5, 0, 0.5], ["Zr", "3a", 0, 0, 0], ["F", "18h", 0.1299, 0.8701, 0.18], ["F", "18h", 0.1357, 0.8643, 0.9457]], "relaxed_in": "r²SCAN", "starting_structure": "a measured one from the Crystallography Open Database"}, "ground_state": {"method": "r²SCAN", "program": "dft", "energy_above_hull_meV_per_atom": 3, "magnetic_order": "ferrimagnetic", "kind_of_order_is_decided_in_this_method": false}, "notes_on_the_results": {"notes": ["Every transition is moved up by 3.43 eV, which makes the least direct gap 4.71 eV, as in HSE06. That is also its band gap.", "The transition across r²SCAN's least direct gap, at the zone-boundary point k = (0, 0, 1.5), is forbidden or nearly so: its Kane energy 2|p|²/m is under 0.01 eV. No transition at that point up to 3.0 eV higher has a mean Kane energy of 1 eV.", "Some polarisation reaches 1 per μm at 4.94 eV, and at 7.89 eV all of them do, a spread of 2.95 eV. By axis, it is first reached at 4.97 eV across c and 7.86 eV along c. In between, the strongest absorption falls back to 0.84 per μm, at 7.70 eV.", "Up to 12 eV, the mean ε₂, smoothed, has 5 peaks, of which the lowest in energy and the most prominent are 0.99 at 6.3 eV, 0.67 at 8.4 eV, 0.55 at 9.6 eV and 2.5 at 11.9 eV.", "The shift exceeds the gap that it corrects, so the strength of the absorption near the edge is uncertain. Where that absorption is strong, the index is uncertain too, even at long wavelengths. In a magnet one shift for all transitions is crude, and those within an ion's own shell, which colour many such crystals, are missing. Its magnetic order, with its orbitals, has less symmetry than the given structure, and so adds to any difference between polarisations. Domains, or warmth, would average that part out.", "The order of its spins splits polarisations that the given structure makes alike, so the spread of the onsets is unsure, and the birefringence may owe something to that order.", "The remaining notes are on the crystal's structure and ground state.", "The magnetic order is undecided, since the lowest states are too close to rank with confidence.", "The gap depends on the order: in r²SCAN and on the same k-points, another state, with opposed spins and no net moment, has a gap that is 0.17 eV wider.", "A non-collinear magnetic order, of which none was calculated, is likely to be lower.", "In its magnetic order, a distortion shifts atoms by up to 0.02 Å, which is averaged out in the structure that is given.", "Without a U, the gap in r²SCAN of a compound with moments on an open d shell can be several times too narrow."]}, "run_times": {"this_property": ["HSE06 single point with band energies (18 atoms, 3×3×3 k-mesh, bands at 6 k-points, spin-polarised): 83 s on 16 vCPUs (AMD EPYC).", "r²SCAN single point with independent-particle optics, 2 runs (18 atoms, 200 k-points, spin-polarised): 72 s (1 k-point for the optics, 30 empty bands) and 22 min (67 empty bands) on 16 vCPUs (AMD EPYC).", "Together these used 6.5 vCPU-hours."]}}